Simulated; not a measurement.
{"formula": "BaCaBi3", "space_group": "Pnna", "property": "electric field gradients and quadrupole couplings", "method": {"name": "r²SCAN+rVV10", "program": "dft", "known_error": "In our tests on 74 crystals, 83 quadrupole couplings of various elements lay typically 10% from the measured ones, and within 25% four times in five, though small ones can be far off."}, "notes": ["The gradients are for atoms at rest. Vzz is the tensor's principal value of largest size. A coupling is the size of eQVzz/h, for the isotope's tabulated quadrupole moment Q (Stone, IAEA, INDC(NDS)-0833, 2021, and for Bi arXiv:2503.19488). A site's number counts its element's sites in the structure's order. The gradients are calculated with harder PAW data than usual, which can change the gradients at elements other than Bi by about a tenth.", "Spin–orbit coupling is left out, which can move the gradients at and beside Bi. In our tests it moved some heavy elements' by next to nothing, and Bi's in Bi₂Se₃ by over half."], "caution": "Some of these results are doubtful; see the notes after them.", "structure": {"cell": {"a": 15.205, "b": 6.869, "c": 6.682}, "sites": [["Ba", "4c", 0.25, 0, 0.0478], ["Ca", "4d", 0.501, 0.25, 0.25], ["Bi", "4d", 0.0528, 0.25, 0.25], ["Bi", "8e", 0.1463, 0.5525, 0.9336]], "relaxed_in": "r²SCAN+rVV10", "starting_structure": "a calculated one from the Alexandria database"}, "values": {"sites": {"Ba": {"Vzz_1e21_V_per_m2": 3.21, "asymmetry": 0.55, "isotope": "137Ba", "quadrupole_coupling_size_MHz": 18.3, "highest_NQR_line_MHz": 9.62}, "Ca": {"Vzz_1e21_V_per_m2": 1.25, "asymmetry": 0.45, "isotope": "43Ca", "quadrupole_coupling_size_MHz": 1.23, "highest_NQR_line_MHz": 0.258}, "Bi1": {"Vzz_1e21_V_per_m2": -89.1, "asymmetry": 0.56, "Vzz_axis": "at 88° to its shortest bond (to Bi)", "isotope": "209Bi", "quadrupole_coupling_size_MHz": 909, "highest_NQR_line_MHz": 148}, "Bi2": {"Vzz_1e21_V_per_m2": -98.2, "asymmetry": 0.37, "Vzz_axis": "at 88° to its shortest bond (to Bi)", "isotope": "209Bi", "quadrupole_coupling_size_MHz": 1002, "highest_NQR_line_MHz": 165}}}, "ground_state": {"method": "r²SCAN+rVV10", "program": "dft", "energy_above_hull_meV_per_atom": 12, "magnetic_order": "none"}, "notes_on_the_results": {"notes": ["By Löwdin's projections, Bi1's p orbital along the axis of Vzz holds 1.50 electrons, and the two across it 1.04 each on average; Bi2's p orbital along the axis of Vzz holds 1.46 electrons, and the two across it 1.01 each on average. These counts move charge from anions to cations, so they compare only between sites with like neighbours, and to about 0.03 electron. In our tests such counts followed large changes of a gradient, but not always those of about 10%.", "At Ba and Ca, a coarser mesh of k-points may change the gradient by up to a quarter, or by 0.04 × 10²¹ V/m² where it is small."]}, "run_times": {"this_property": ["r²SCAN+rVV10 single point with electric field gradients, 2 runs (20 atoms, 800 eV cutoff): 67 s (144 k-points) and 3.1 min (294 k-points) on 16 vCPUs.", "r²SCAN+rVV10 single point (20 atoms, 144 k-points): 43 s on 16 vCPUs (AMD EPYC).", "Together these used 79 vCPU-minutes."]}}